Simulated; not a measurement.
{"formula": "LaAu2Sn2", "space_group": "I4/mmm", "property": "relaxed structure and formation energy", "method": {"name": "r²SCAN", "program": "our DFT code", "known_error": "On alloys and other crystals with few anions or none in our tests, it missed measured formation enthalpies by 0.05 eV per atom and volumes by 1.5% on average. Its competing phases and elements may have used any of our builds. Put on one zero, their energies agreed within 0.13 meV per atom in nine of ten, but about one magnetic run in fifty ended in another state."}, "notes": ["A learned potential took the relaxation's first steps, and DFT finished it. No distortion of lower symmetry was looked for, except any that an order of spins or orbitals brings, so the crystal may be unstable against one.", "The values with spin–orbit coupling rest on a further run, with no atom moved. All the others leave it out. In our tests on six compounds, our DFT code and VASP differed by 0.01 eV per atom on average in the coupling's effect on the formation energy.", "The hull is built from a list of measured and predicted phases of these elements, in the same method. Most of those were relaxed by a learned potential and then loosely by DFT, which in a few left the potential's cell as it was.", "In our tests the cohesive energies of 22 transition metals missed by 0.4 eV per atom on average, and a compound carries its elements' errors in proportion.", "The states at the Fermi level are averaged over about 0.1 eV.", "The formation energy is relative to double hcp La, fcc Au and grey Sn.", "r²SCAN puts grey tin, the reference for Sn, about 0.1 eV per atom too far below white tin, the metal (against the real difference in Mehl et al., arXiv:2010.07168). So a metal's formation energy can be about 0.1 eV too high for each Sn atom, as our fit to measured intermetallics also finds, with a wide scatter. That changes its energy above the hull only where elemental Sn is a competing phase."], "structure": {"cell": {"a": 4.468, "c": 12.279}, "sites": [["La", "2a", 0, 0, 0], ["Au", "4e", 0, 0, 0.3915], ["Sn", "4d", 0, 0.5, 0.25]], "relaxed_in": "r²SCAN", "before_relaxation": {"source": "a calculated one from the Alexandria database", "space_group": "I4/mmm", "cell": {"a": 4.486, "c": 12.493}, "sites": [["La", "2a", 0, 0, 0], ["Au", "4e", 0, 0, 0.3928], ["Sn", "4d", 0, 0.5, 0.25]]}}, "values": {"formation_energy_eV_per_atom": -0.618, "energy_above_hull_meV_per_atom": 51, "cohesive_energy_eV_per_atom": 4.08, "band_gap_eV": 0.0, "states_at_fermi_level_per_eV_per_atom": 0.31, "unenhanced_sommerfeld_coefficient_mJ_per_K2_per_mol_of_atoms": 0.73, "density_g_per_cm3": 10.44, "volume_Å3_per_atom": 24.51, "magnetic_order": "none", "formation_energy_with_spin_orbit_eV_per_atom": -0.633, "band_gap_with_spin_orbit_eV": 0.0, "states_at_fermi_level_with_spin_orbit_per_eV_per_atom": 0.28, "dimensions_of_bonding": 3, "is_polar": false, "nearest_neighbours_Å": {"Au–Au": 2.66, "Au–Sn": 2.83, "La–Au": 3.43}, "neighbours": {"La": "8 Au at 3.43 Å and 8 Sn at 3.80 Å", "Au": "1 Au at 2.66 Å, 4 Sn at 2.83 Å and 4 La at 3.43 Å", "Sn": "4 Au at 2.83 Å, 4 Sn at 3.16 Å and 4 La at 3.80 Å [distorted cuboctahedron]"}, "lowest_mixture_of_other_formulas": [{"formula": "La3Au6Sn5", "space_group": "Pmmn", "share_of_atoms": 0.784, "formation_energy_eV_per_atom": -0.7, "structure_is_by_analogy": true}, {"formula": "La2Au3Sn6", "space_group": "Cmcm", "share_of_atoms": 0.176, "formation_energy_eV_per_atom": -0.574, "structure_is_by_analogy": true}, {"formula": "Au2Sn3", "space_group": "Pnma", "share_of_atoms": 0.04, "formation_energy_eV_per_atom": -0.115, "structure_is_from": "our own calculations"}], "energy_above_that_mixture_meV_per_atom": 37}, "notes_on_the_results": {"notes": ["The crystal lies 51 meV per atom above another structure of this formula, one from our own calculations in space group P2_1/m. That structure has a formation energy of −0.669 eV per atom and 24.5 Å³ per atom, and is listed with 10 atoms in its primitive cell. On its own mesh of k-points, that structure's gap is zero in r²SCAN.", "No lower state came from starting with parallel or opposed spins."]}, "run_times": {"relaxation_and_ground_state": ["The learned potential PET-MAD, first guess at the structure, which DFT may not use (5 atoms): 8 s on 4 vCPUs (AMD EPYC).", "Our DFT code, r²SCAN single point, 9 runs: from 6 s (5 atoms, 288 k-points, light settings) to 28 s (10 atoms, 128 k-points, spin-polarised, light settings) on 4 vCPUs (Intel Xeon), summing to 1.8 min.", "Our DFT code, r²SCAN single point (10 atoms, 144 k-points, spin-polarised, light settings): 13 s on 16 vCPUs (Intel Xeon).", "Our DFT code, r²SCAN relaxation (5 atoms, 288 k-points, 5 steps): 11 s on 4 vCPUs (Intel Xeon).", "Our DFT code, r²SCAN single point with band energies (5 atoms, 400 k-points, bands at 172 k-points): 14 s on 4 vCPUs (Intel Xeon).", "Our DFT code, r²SCAN single point with density of states (5 atoms, 147 k-points, 1,176-point k-mesh for the density of states): 11 s on 4 vCPUs (Intel Xeon).", "Our DFT code, r²SCAN+SOC single point with density of states (5 atoms, 147 k-points, 1,176-point k-mesh for the density of states): 18 s on 16 vCPUs (Intel Xeon).", "Together these used 18 vCPU-minutes."]}}